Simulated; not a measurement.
{"formula": "Tl3VS4", "space_group": "I-43m", "property": "relaxed structure and ground state", "method": {"name": "vdW-DF2", "program": "VASP 6.6.1", "in_general": "The crystal is relaxed with density functional theory in VASP, a plane-wave PAW code, using vdW-DF2, a nonlocal van der Waals functional, with spin. DFT starts from a learned potential's guess (PET-MAD or PET-OMat) where that lies near the starting structure, and from the starting structure too where the guess goes far. A few collinear magnetic orders are tried wherever a moment survives, and the relaxation keeps the starting symmetry unless such an order lowers it. All this is at 0 K, for perfectly ordered crystals, without zero-point energy, spin–orbit coupling or a Hubbard U. VASP gives the energies, forces and stresses, and our own optimiser moves the atoms and the cell, with the stress corrected for the finite cutoff.", "caveats": ["Spin–orbit coupling, which is left out, may narrow this gap. In our tests on 202 insulators with thallium, pooled over methods from PBE and r²SCAN to hybrids and G₀W₀, it took 0.15 eV off the gap in the median, and up to 1.0."]}, "values": {"volume_Å3_per_atom": 30.69, "density_g_per_cm3": 5.36, "formation_energy_eV_per_atom": -0.81, "band_gap_eV": 1.84, "least_direct_gap_eV": 1.89, "magnetic_order": "none"}, "structure": {"cell": {"a": 7.889}, "sites": [["Tl", "6b", 0, 0.5, 0.5], ["V", "2a", 0, 0, 0], ["S", "8c", 0.1611, 0.1611, 0.1611]], "relaxed_in": "vdW-DF2", "starting_structure": "a measured one from the Crystallography Open Database", "before_relaxation": {"space_group": "I-43m", "cell": {"a": 7.504}, "sites": [["Tl", "6b", 0, 0.5, 0.5], ["V", "2a", 0, 0, 0], ["S", "8c", 0.167, 0.167, 0.167]]}}, "measured": ["Measured at an unlisted temperature: a = 7.504 Å (Comptes Rendus Hebdomadaires des Seances de l'Academie des Sciences, Serie C, Sciences Chimiques 287, 47, 1978; COD 1530958). The relaxed volume is 16.2% larger. In the measured cell, the relaxed fractional coordinates put every atom within 0.08 Å of its measured place."], "notes_on_the_results": {"notes": ["Relaxed Tl₃VS₄: space group I-43m, 8 atoms in the primitive cell, 30.69 Å³ per atom, 5.36 g/cm³", "Neighbours: Tl has 4 S at 3.22 Å [TlS₄, with angles of 68 and 134°]. V has 4 S at 2.20 Å [VS₄ tetrahedron]. S has 1 V at 2.20 Å and 3 Tl at 3.22 Å. The shortest Tl–Tl distance is 3.94 Å and Tl–V 3.94 Å.", "Formation energy: −0.810 eV per atom, from hcp Tl (space group P6_3/mmc), bcc V (space group Im-3m) and orthorhombic S₈ (space group Fddd).", "Magnetism: no moments survive from a start with parallel spins.", "Band gap (vdW-DF2): 1.84 eV, indirect, from H to N. The least direct gap is 1.89 eV, at N. Spin–orbit coupling, which is left out, may narrow this gap. In our tests on 202 insulators with thallium, pooled over methods from PBE and r²SCAN to hybrids and G₀W₀, it took 0.15 eV off the gap in the median, and up to 1.0."]}, "run_times": {"this_calculation": ["VASP, vdW-DF2 single point (8 atoms, 3×3×3 k-mesh, spin-polarised, light settings): 57 s on 16 vCPUs (Intel Xeon).", "The learned potential PET-OMat, finite-difference Hessian to precondition DFT's relaxation, 2 runs (8 atoms): 10 to 11 s each on 4 vCPUs (AMD EPYC).", "VASP, vdW-DF2 relaxation, 2 runs (8 atoms): 1.7 min (5×5×5 k-mesh, 3 steps) and 2.1 min (3×3×3 k-mesh, 4 steps) on 16 vCPUs (Intel Xeon).", "VASP, vdW-DF2 single point with band energies (8 atoms, 32 k-points, bands at 28 k-points): 97 s on 16 vCPUs (AMD EPYC).", "Together these used 1.7 vCPU-hours."]}}